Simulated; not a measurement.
{"material": "amorphous Zr₆₃Si₂₂Hf₁₅ oxynitride with 11% N", "family": "amorphous high-κ oxides", "design": {"base": "Zr", "second": "Si", "second_percent": 22, "third": "Hf", "third_percent": 15, "fourth": null, "fourth_percent": 0, "nitrogen": 11}, "nominal_atomic_percent": {"Hf": 5.18, "N": 7.2, "O": 58.27, "Si": 7.6, "Zr": 21.76}, "method": "One cell of this glass, which learned potentials quenched from the melt and DFT then relaxed. One cell's values scatter about the glass's. Springs kept the hot anions from pairing. So fast a quench leaves more disorder than a real glass has, and the composition may really crystallise or unmix. VASP then calculated the cells in r²SCAN+rVV10 at one k-point, without spin. A cell counts as relaxed if no force is over 0.15 eV/Å. A learned potential proposes how the ions follow a strain or a field, and directions in which it slides are pinned. That can leave one cell's modulus a fifth too high. The moduli are Voigt's averages, an upper bound. Neighbours are counted within 1.32 times the cation's usual distance to its three nearest anions, and their means are over the cations. The mean bond length averages each kind of bond's median. The formation energy is from the elements' crystals and molecules, whose runs had their own cutoff and k-meshes, with no correction. The electrons' responses are plain r²SCAN's. The spectrum is of independent electrons on a finer mesh, with the empty bands raised by HSE06's shift. Tauc's line is fitted where α is 30,000 to 200,000 per cm, and no gap is given where it ends well below the cells' lowest transitions. The index is at 633 nm, from ε∞ in a finite field, with that spectrum's dispersion.", "check_against_measurements": {"summary": "Against measurements on dense films and bulk glasses of oxides and oxynitrides, this method's mean error, and its root-mean-square error in a change, were: density 1% low and 5% (45 cases); Young's modulus 18% low and 21% (29 cases); index 1% high and 3% (34 cases); dielectric constant κ 3% low and 37% (76 cases); Tauc gap 13% low and 23% (31 cases, and 1 with no value). Over amorphous materials of all sorts, they were 1% high and 2% for 50 bond lengths, and 1% high and 13% for 53 coordination numbers. No formation energy or thermal conductivity was compared.", "properties": {"density": {"bar": "met", "least_change_taken_as_resolved": "12%"}, "Young's modulus": {"bar": "missed, with an error in a change of 21% (23% among films), against a bar of 11% and 64% for predicting no change", "least_change_taken_as_resolved": "26%"}, "refractive index": {"bar": "missed, with an error in a change of 4.1% among films, against a bar of 3.5% and 19% for predicting no change", "least_change_taken_as_resolved": "7%"}, "dielectric constant κ": {"bar": "missed, with an error in a change of 37% (45% among films), against a bar of 15% and 90% for predicting no change", "least_change_taken_as_resolved": "57%"}, "Tauc gap": {"bar": "missed, with an error in a change of 23%, against a bar of 9% and 39% for predicting no change", "least_change_taken_as_resolved": "26%"}, "mean bond length": {"bar": "missed, with an error in a change of 2.7% among films, against a bar of 2% and 22% for predicting no change", "least_change_taken_as_resolved": "4%"}, "mean coordination number": {"bar": "missed, with an error in a change of 13% (15% among films), against a bar of 10% and 69% for predicting no change", "least_change_taken_as_resolved": "17%"}}}, "known_limit": "In the comparison with measurements, five of nine films with much La or Zr had a calculated κ of 1.6 to 1.8 times the measured one, though two of LaLuO₃ had a third too little. So a rise in κ that comes from adding either may not be real.", "atoms_in_the_cell": {"Hf": 5, "N": 6, "O": 57, "Si": 7, "Zr": 21}, "density_g_per_cm3": 5.396, "youngs_modulus_gpa": 103.828, "mean_coordination": 5.667, "mean_bond_length_angstrom": 2.062, "formation_energy_ev_per_atom": -3.294, "bulk_modulus_gpa": 85.313, "shear_modulus_gpa": 40.021, "failures": [], "structure_from_the_learned_potential": {"cubic_cell_side_angstrom": 10.732, "positions_angstrom": {"Hf": [[5.011, 5.095, 3.38], [5.001, 6.156, 8.812], [4.029, 9.75, 8.883], [8.785, 5.643, 9.03], [2.85, 6.718, 0.67]], "N": [[6.675, 5.721, 2.374], [7.074, 4.289, 4.64], [2.896, 2.265, 4.437], [10.703, 9.449, 1.654], [2.166, 3.605, 7.006], [8.259, 6.673, 4.628]], "O": [[3.808, 4.688, 5.143], [9.543, 3.032, 0.778], [0.877, 7.292, 0.207], [1.075, 7.577, 6.759], [8.114, 9.4, 4.312], [8.794, 0.39, 0.31], [7.777, 8.499, 10.499], [4.696, 9.257, 5.351], [2.352, 7.666, 4.178], [0.818, 5.447, 5.148], [10.236, 2.889, 5.819], [3.23, 0.019, 10.467], [4.888, 6.914, 4.487], [9.124, 3.691, 8.956], [4.947, 4.215, 8.57], [5.226, 0.903, 4.271], [1.134, 3.251, 9.578], [10.351, 8.004, 4.265], [9.213, 5.774, 0.374], [9.203, 4.78, 2.831], [2.779, 5.713, 9.503], [2.655, 9.999, 7.477], [7.645, 0.731, 8.416], [4.486, 2.315, 6.401], [5.673, 10.418, 10.049], [3.88, 6.927, 7.121], [9.73, 7.448, 9.071], [5.2, 3.072, 3.054], [7.671, 0.789, 5.718], [8.238, 1.623, 3.007], [5.526, 8.283, 8.393], [5.177, 0.067, 7.41], [7.026, 3.229, 6.958], [0.539, 9.392, 9.268], [2.78, 10.207, 4.02], [4.027, 1.798, 8.981], [10.712, 0.194, 3.869], [3.357, 3.129, 0.351], [6.928, 6.085, 9.53], [8.656, 5.306, 6.873], [1.507, 0.824, 6.126], [9.723, 9.878, 6.469], [8.516, 7.832, 2.168], [10.358, 1.407, 8.401], [6.473, 2.299, 10.101], [6.214, 5.864, 6.858], [0.84, 0.935, 0.577], [2.635, 8.565, 1.787], [3.855, 1.084, 2.008], [0.715, 4.751, 1.302], [7.367, 9.008, 6.797], [0.13, 5.497, 8.006], [2.835, 8.274, 9.709], [3.542, 5.734, 2.24], [4.793, 6.814, 0.05], [5.579, 8.545, 2.125], [0.495, 2.399, 2.657]], "Si": [[7.86, 5.384, 3.562], [8.765, 8.015, 3.768], [8.244, 10.035, 5.822], [4.182, 1.819, 3.384], [7.224, 4.689, 6.3], [9.829, 4.568, 1.348], [3.298, 3.273, 5.798]], "Zr": [[3.031, 3.628, 8.926], [2.607, 6.382, 5.616], [0.487, 10.571, 7.566], [5.864, 1.965, 8.011], [0.088, 3.374, 7.672], [4.669, 1.482, 0.181], [3.627, 0.292, 5.858], [1.598, 9.733, 0.265], [6.553, 7.248, 1.018], [1.408, 2.879, 0.823], [0.736, 1.962, 4.604], [5.71, 7.769, 6.232], [8.56, 1.918, 9.853], [1.102, 7.222, 8.786], [1.051, 9.22, 3.432], [4.113, 8.635, 3.456], [7.008, 2.091, 4.367], [10.186, 6.477, 5.927], [9.687, 8.033, 0.467], [9.898, 0.853, 1.964], [7.104, 9.608, 8.937]]}}, "structure_relaxed_by_dft": {"cubic_cell_side_angstrom": 10.718, "positions_angstrom": {"Hf": [[4.997, 5.088, 3.377], [4.97, 6.157, 8.812], [4.025, 9.715, 8.877], [8.757, 5.645, 9.026], [2.809, 6.681, 0.683]], "N": [[6.665, 5.701, 2.362], [7.08, 4.277, 4.634], [2.886, 2.288, 4.424], [10.699, 9.453, 1.666], [2.167, 3.603, 6.994], [8.241, 6.667, 4.613]], "O": [[3.827, 4.689, 5.156], [9.557, 3.033, 0.773], [0.862, 7.299, 0.205], [1.065, 7.578, 6.75], [8.11, 9.396, 4.293], [8.813, 0.361, 0.292], [7.752, 8.491, 10.476], [4.684, 9.238, 5.347], [2.351, 7.668, 4.185], [0.811, 5.442, 5.147], [10.205, 2.89, 5.828], [3.238, 0.022, 10.448], [4.888, 6.904, 4.474], [9.11, 3.691, 8.944], [4.94, 4.216, 8.557], [5.194, 0.875, 4.251], [1.144, 3.235, 9.572], [10.334, 7.995, 4.261], [9.211, 5.764, 0.36], [9.211, 4.779, 2.823], [2.753, 5.706, 9.481], [2.644, 9.976, 7.482], [7.652, 0.727, 8.394], [4.488, 2.301, 6.39], [5.674, 10.417, 10.024], [3.864, 6.927, 7.118], [9.698, 7.444, 9.034], [5.198, 3.058, 3.062], [7.64, 0.793, 5.712], [8.192, 1.602, 2.969], [5.528, 8.26, 8.388], [5.17, 0.046, 7.407], [7.025, 3.237, 6.97], [0.506, 9.388, 9.291], [2.769, 10.204, 4.018], [4.041, 1.794, 8.972], [10.69, 0.208, 3.88], [3.382, 3.143, 0.344], [6.901, 6.08, 9.55], [8.632, 5.323, 6.876], [1.511, 0.83, 6.127], [9.713, 9.87, 6.457], [8.518, 7.816, 2.148], [10.344, 1.399, 8.397], [6.491, 2.288, 10.08], [6.189, 5.855, 6.849], [0.854, 0.936, 0.581], [2.64, 8.535, 1.784], [3.814, 1.098, 1.993], [0.75, 4.756, 1.289], [7.359, 8.995, 6.78], [0.129, 5.487, 8.003], [2.823, 8.258, 9.703], [3.517, 5.72, 2.264], [4.753, 6.782, 0.063], [5.568, 8.51, 2.104], [0.489, 2.408, 2.662]], "Si": [[7.856, 5.37, 3.545], [8.75, 8.006, 3.749], [8.232, 10.027, 5.807], [4.155, 1.815, 3.379], [7.209, 4.689, 6.292], [9.839, 4.572, 1.338], [3.302, 3.269, 5.792]], "Zr": [[3.041, 3.614, 8.919], [2.599, 6.371, 5.609], [0.499, 10.546, 7.562], [5.88, 1.954, 7.99], [0.089, 3.368, 7.676], [4.695, 1.475, 0.181], [3.625, 0.28, 5.858], [1.614, 9.723, 0.269], [6.544, 7.207, 0.984], [1.434, 2.866, 0.835], [0.729, 1.979, 4.605], [5.703, 7.758, 6.222], [8.577, 1.911, 9.831], [1.094, 7.196, 8.777], [1.047, 9.211, 3.442], [4.114, 8.626, 3.438], [6.975, 2.083, 4.343], [10.159, 6.48, 5.922], [9.668, 8.087, 0.442], [9.89, 0.847, 1.965], [7.104, 9.596, 8.912]]}}, "run_times": ["melt and quench on the learned potential PET-MAD-S 1.6 (with VASP's single points, to correct its pressure), 6 runs (96 to 104 atoms): 5,183 to 6,110 s each on 4 vCPUs (Intel Xeon).", "r²SCAN+rVV10 relaxation in VASP, 6 runs (96 to 104 atoms): 220 to 741 s each on 16 vCPUs (AMD EPYC, Intel Xeon).", "r²SCAN response to a field in VASP, 4 runs (96 to 104 atoms): 852 to 3,499 s each on 16 vCPUs (AMD EPYC, Intel Xeon).", "r²SCAN+rVV10 force constants in VASP, 4 runs (96 to 104 atoms): 635 to 858 s each on 16 vCPUs (AMD EPYC).", "r²SCAN+rVV10 elastic constants in VASP, 6 runs (96 to 104 atoms): 802 to 991 s each on 16 vCPUs (AMD EPYC, Intel Xeon).", "HSE06 levels in VASP, 4 runs (96 to 104 atoms): 225 to 279 s each on 16 vCPUs (AMD EPYC, Intel Xeon).", "r²SCAN optical spectrum in VASP, 4 runs (96 to 104 atoms): 644 to 1,209 s each on 16 vCPUs (AMD EPYC, Intel Xeon)."]}